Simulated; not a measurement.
{"formula": "BaSn2O2(OH)2", "space_group": "P2_1/m", "property": "surface energy and band edges", "of": {"face": "(1 0 0)", "termination": "O, with H at 0.72 Å beneath it as cut"}, "method": {"name": "r²SCAN+rVV10 on a slab, with HSE06 for the band edges that are marked so", "program": "dft", "known_error": "In our tests on ten faces, ionisation energies were on average 0.4 eV off in HSE06 and 0.8 in r²SCAN, and up to 1.1 and 1.7 too low (MgO), and seven faces' affinities 0.3 and 0.4 eV off on average, and up to 0.9 and 1.2; the surface energy is untested."}, "notes": ["Layers, chains or molecules can stay where the learned potential left them, with forces under the limit, so the outer atoms' moves are unsure.", "The cut breaks 4.6 Ba–O (2.66 Å) bonds per nm², for the two new faces together.", "The slab is bare and stoichiometric. A learned potential (PET-OMat) chose its cut and starting positions, from which r²SCAN+rVV10 relaxed it, with its middle held. A reconstruction may have been missed.", "The values leave out spin–orbit coupling.", "The remaining notes are on the crystal's structure and ground state.", "The gap in r²SCAN+rVV10 is typically 20 to 30% too narrow, by our tests."], "structure": {"cell": {"a": 7.181, "b": 5.731, "c": 7.514, "beta": 108.46}, "sites": [["Ba", "2e", 0.191, 0.25, 0.4351], ["Sn", "2e", 0.0873, 0.25, 0.8927], ["Sn", "2e", 0.6475, 0.25, 0.1425], ["O", "2e", 0.5289, 0.25, 0.3593], ["O", "2e", 0.7942, 0.25, 0.7081], ["O", "4f", 0.1466, 0.5013, 0.7247], ["H", "2e", 0.6348, 0.25, 0.4805], ["H", "2e", 0.7042, 0.25, 0.7808]], "relaxed_in": "r²SCAN+rVV10", "starting_structure": "a measured one from the Crystallography Open Database", "slab": {"atoms": 54, "thickness_A": 20.4, "surface_cell": {"a": 5.73, "b": 7.51, "gamma": 90.0}}}, "values": {"surface_energy_J_per_m2": 0.4, "ionisation_energy_eV": 5.41, "electron_affinity_eV": 3.21, "ionisation_energy_hse06_eV": 5.66, "electron_affinity_hse06_eV": 3.01, "gap_at_face_eV": 2.2, "tensile_surface_stress_averaged_over_directions_N_per_m": 0.0, "outer_atoms_move_out_from_slab_middle_A": {"O": -0.16}}, "ground_state": {"method": "r²SCAN+rVV10", "program": "dft", "energy_above_hull_meV_per_atom": 30, "magnetic_order": "none"}, "notes_on_the_results": {"notes": ["The remaining notes are on the crystal's structure and ground state.", "The crystal's relaxation began in space group P2_1 with 18 atoms in the primitive cell, and ended within 0.03 Å of the higher symmetry of space group P2_1/m."]}, "run_times": {"this_property": ["The learned potential PET-OMat, first guess at the structure, which DFT may not use (18 atoms): 10 s on 4 vCPUs (AMD EPYC).", "The learned potential PET-OMat, screening and relaxations of candidate slabs, 3 runs (at most 128 atoms): from 2.8 min (1 face) to 9.8 min (12 faces) on 16 vCPUs, summing to 16 min.", "r²SCAN+rVV10 relaxation in a fixed cell (36 atoms, 9 k-points, cell with vacuum, 6 steps): 17 s on 16 vCPUs (AMD EPYC).", "r²SCAN+rVV10 single point, 2 runs: 21 s (18 atoms, 48 k-points) and 33 s (36 atoms, 12 k-points, cell with vacuum) on 4 vCPUs.", "r²SCAN+rVV10 relaxation in a fixed cell, 5 runs (cell with vacuum): from 37 s (54 atoms, 9 k-points, 5 steps) to 68 s (54 atoms, 9 k-points, 6 steps) on 16 vCPUs (Intel Xeon), summing to 4.2 min.", "r²SCAN+rVV10 single point, 6 runs (cell with vacuum): from 7 s (36 atoms, 6 k-points) to 49 s (54 atoms, 12 k-points) on 16 vCPUs, summing to 2.9 min.", "r²SCAN+rVV10 single point, 4 runs: from 28 s (18 atoms, 48 k-points) to 40 s (36 atoms, 6 k-points, cell with vacuum) on 4 vCPUs (Intel Xeon), summing to 2.3 min.", "r²SCAN+rVV10 single point with band energies, 3 runs (54 atoms, 12 k-points, bands at 22 k-points, cell with vacuum): 69 s to 2.0 min each on 16 vCPUs (Intel Xeon), summing to 4.9 min.", "r²SCAN+rVV10 single point with band energies, 2 runs (18 atoms, bands at 1 k-point): 17 s (24 k-points) and 22 s (36 k-points) on 4 vCPUs (Intel Xeon).", "HSE06 single point with band energies (18 atoms, 36 k-points, bands at 2 k-points): 43 s on 16 vCPUs (AMD EPYC).", "HSE06 single point, 3 runs (36 atoms, 6 k-points, cell with vacuum): 51 to 95 s each on 16 vCPUs (Intel Xeon), summing to 3.8 min.", "Together these used 8.9 vCPU-hours.", "These runs were for 3 cuts of its faces together."]}}